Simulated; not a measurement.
{"subject": "Segregation of P in place of Ni to the coincidence interface of NiAl(110) with bcc Ta(110)", "series": ["Guests in place of Ni at the coincidence interface of NiAl(110) with bcc Ta(110), in which the guest changes", "P in place of Ni at the interfaces of NiAl (CsCl type), in which the other material or the faces that meet changes"], "method": "Plane-wave PAW r²SCAN, at a cutoff of 480 eV, with no spin–orbit coupling, zero-point energy or entropy. The periodic cell has 132 sites and one guest for every 0.70 nm² of the interface, 8.6 Å from its images. Its size is fixed, and its second interface, whose atoms are held, is 16.5 Å away across the NiAl. The learned potential PET-MAD proposed forms at the interface from 29 starts. r²SCAN relaxed 3 of those forms, mostly the likeliest to be lowest. The perfect crystal, in a cell of 128 sites, was searched likewise. Throughout, the perfect crystal included, the guest replaces one Ni atom. It may prefer another sort of site, which isn't compared here. The interface has more symmetry than the whole cell, so some of the forms that were relaxed may be near copies. Only the lowest of any that match is listed. A guest beside a vacancy wasn't tried, and a large one may lie lower there. Nor was it tried on the sites of the Ta or inside that, where it may lie lower. Relaxations ran to 0.015 eV/Å, looser than the program's default, on 6 k-points with a Gaussian smearing of 0.25 eV. Each energy is a single point on 34 k-points, at a smearing of 0.15 eV, with a search for lower electronic states, extrapolated to no smearing. In those the program solves a few k-points and interpolates to the rest, which isn't its default, and the search's trials take a coarser mesh. The other cells' meshes are about as dense. The other methods are such single points on r²SCAN's lowest structures, scaled to their own volume of NiAl: PBEsol (360 eV, lengths × 0.9993) and RPBE (360 eV, lengths × 1.0186). Neighbours are an element's atoms up to 1.25 times as far as its nearest. A segregation energy is a form's energy less that of the guest's lowest form in the perfect crystal, so a negative one means that the interface binds it. Whether the guest would dissolve or precipitate isn't tested.", "known_errors": "In our tests on 6 cases at interfaces, twice the area moved the lowest segregation energy by 0.04 eV on average (8% of the mean size, and at most 0.11 eV), and the change in the work of separation by 0.07 eV on average (8% of the mean size, and at most 0.18 eV). Harder searches on other potentials found a form over 0.05 eV lower, in the bulk or at the interface, in none of 20 random cases, and on the faces in 4 of 20. None of those tests had a compound wire or SiO2. ", "lab_check": "Too few measurements could be compared to pass or fail our segregation energies at interfaces. Against the only one, a loosely measured enthalpy at Al's interface with Al₂O₃, r²SCAN bound the guest too weakly, by 57% of the measured size.", "clean_interface": {"method": "r²SCAN", "surface_cells_of_wire_and_partner": [2, 3], "angle_between_their_shortest_lattice_vectors_deg": 0.0, "wire_strain_percent": 0, "partner_principal_strains_percent": [0.1, 0.1], "wire_thickness_A": 16.5, "partner_thickness_A": 9.3, "wire_atoms_in_a_full_layer": 12, "wire_atoms_added_at_the_interface": 12, "wires_outer_layers": [{"atoms": 12, "spacing_from_the_partners_first_layer_A": 2.31}], "pairs_across_the_interface": {"Al-Ta": {"shortest_A": 2.77, "within_3.49_A": {"pairs_per_nm2": 25.9, "mean_A": 2.9}}, "Ni-Ta": {"shortest_A": 2.67, "within_3.53_A": {"pairs_per_nm2": 25.9, "mean_A": 2.96}}}, "work_of_separation_J_m2": 3.84, "parted_face": "The faces keep the interface's own arrangement or number of atoms, so they aren't both perfect.", "work_of_adhesion_against_a_perfect_face_J_m2": 3.85, "work_of_parting_one_layer_within_the_wire_J_m2": 3.53, "found_by": "learned potentials' searches over translations and the number of the wire's formula units, with the lowest forms relaxed in r²SCAN. The orientation and termination were chosen, and the interface was kept sharp."}, "in_the_perfect_crystal": [{"form": "in place of Ni", "r²SCAN": {"site_without_the_guest": {"neighbours": "8 Al at a mean 2.48 Å and 6 Ni at a mean 2.86 Å", "Voronoi_volume_A3": 11.7}, "guest_to_neighbours_A": {"Al": [2.55, 2.55, 2.55, 2.55, 2.55, 2.55, 2.56, 2.56], "Ni": [2.88, 2.89, 2.89, 2.9, 2.9, 2.9]}, "guest_Voronoi_volume_A3": 12.6, "largest_move_of_the_host_A": 0.08, "guest_Bader_charge_e": -2.03}}], "at_the_interface": [{"form": "in place of Ni, 0.2 Å from the plane (the roomiest site)", "r²SCAN": {"site_without_the_guest": {"neighbours": "6 Al at a mean 2.51 Å, 2 Ta at a mean 2.70 Å and 4 Ni at a mean 2.87 Å", "Voronoi_volume_A3": 13.4}, "guest_off_that_site_A": 1.45, "guest_to_neighbours_A": {"Ni": [2.16], "Al": [2.37, 2.39, 2.93], "Ta": [2.39, 2.5, 2.52, 2.77]}, "guest_Voronoi_volume_A3": 13.8, "largest_move_of_the_host_A": 0.25, "guest_Bader_charge_e": -1.99, "segregation_energy_eV": -2.33}}, {"form": "in place of Ni, 1.1 Å from the plane", "r²SCAN": {"site_without_the_guest": {"neighbours": "6 Al at a mean 2.47 Å, 2 Ta at a mean 2.67 Å and 4 Ni at a mean 2.88 Å", "Voronoi_volume_A3": 12.7}, "guest_to_neighbours_A": {"Al": [2.49, 2.49, 2.56, 2.56, 2.74, 2.74], "Ta": [2.5, 2.5], "Ni": [2.92, 2.93, 3.12, 3.13]}, "guest_Voronoi_volume_A3": 13.6, "largest_move_of_the_host_A": 0.07, "guest_Bader_charge_e": -1.91, "segregation_energy_eV": -1.07}}, {"form": "in place of Ni, 3.2 Å from the plane (the tightest site)", "r²SCAN": {"site_without_the_guest": {"neighbours": "8 Al at a mean 2.48 Å and 6 Ni at a mean 2.87 Å", "Voronoi_volume_A3": 11.7}, "guest_to_neighbours_A": {"Al": [2.51, 2.54, 2.54, 2.55, 2.55, 2.56, 2.56, 2.57], "Ni": [2.79, 2.85, 2.88, 2.9, 2.94, 3.02]}, "guest_Voronoi_volume_A3": 12.6, "largest_move_of_the_host_A": 0.11, "guest_Bader_charge_e": -2.04, "segregation_energy_eV": 0.07}}], "lowest_form": {"segregation_energy_eV": {"r²SCAN": -2.33, "PBEsol": -2.18, "RPBE": -2.09}, "agreement": "The methods agree on the sign. In r²SCAN, PBEsol and RPBE the interface binds the guest. They span 0.24 eV, or 10% of the largest."}, "structure": {"about": "The lowest form at the interface, relaxed in r²SCAN, in Å, from the guest outwards. The interface is normal to z.", "cell": [[8.591, 0.0, 0.0], [2.864, 8.099, 0.0], [1.908, 0.719, 25.813]], "atoms": "P 0.00 0.00 0.00; Ni -1.92 -0.02 -0.99; Al -0.34 2.13 -0.99; Al -0.23 -2.16 -1.00; Ta 0.96 1.55 1.54; Ta 1.48 -1.42 1.42; Ta -1.46 -1.42 1.49; Ta -1.92 1.43 1.39; Al -0.26 -0.02 -2.91; Al 2.52 1.98 -0.95; Al 2.64 -2.07 -0.97; Ni 1.14 2.02 -3.01; Ta -0.24 0.02 3.81; Ni 1.16 -2.08 -3.02; Al -3.09 -2.13 -0.96; Al 2.54 -0.03 -2.93; Al -3.22 2.06 -0.96; Ni -1.72 1.97 -2.97; Ni -1.69 -2.02 -2.97; Ni 4.03 -0.02 -0.91; Ni 1.19 3.98 -0.90; Ni 1.15 -4.06 -0.90; Ta 3.84 1.43 1.41; Al -3.19 -0.03 -3.01; Ta 2.64 0.02 3.73; Ta 0.67 -2.69 3.77; Ta -4.32 -1.36 1.39; Ta -1.19 2.74 3.76; Ta -3.10 0.03 3.73; Ta 1.69 2.76 3.82; Ta 2.61 4.07 1.37; Al -0.28 -4.09 -2.98; Ni 1.14 -0.02 -4.96; Ta -2.22 -2.68 3.80; Ta -3.15 -4.00 1.37; Ni -1.70 -0.02 -4.99; Ni 3.97 1.97 -2.97; Al -0.29 2.00 -5.00; Al -0.29 -2.05 -5.00; Al 2.58 -4.09 -2.96; Ta 3.52 -2.68 3.75; Ni -4.60 -2.03 -2.98; Al -3.15 -4.05 -2.98; Al 2.57 2.00 -5.00; Al 2.58 -2.05 -5.01; Ni -4.59 -4.07 -0.90; Al -3.16 2.00 -4.99; Al -3.15 -2.05 -4.99; Ta 0.74 1.39 6.06; Ta -1.23 -1.32 6.10; Ta 1.64 -1.32 6.09; Ta 4.55 2.73 3.76; Ni 1.15 -4.07 -4.99; Ta -2.13 1.39 6.05; Ni -1.72 -4.08 -4.98; Ni -4.60 -0.02 -5.00; Ta 5.47 4.05 1.36; Al -0.28 -0.02 -7.01; Ta 3.60 1.38 6.04; Ta -0.30 4.06 6.05; Ni 1.14 2.00 -7.02; Ni 1.15 -2.04 -7.03; Ta -4.09 -1.32 6.08; Al 2.58 -0.02 -7.01; Ni -1.72 2.00 -7.01; Ni -1.72 -2.05 -7.01; Al -3.15 -0.02 -7.01; Ta 2.57 4.06 6.06; Ni -4.59 -4.08 -4.99; Al -0.29 -4.07 -7.01; Ni 4.01 2.01 -7.00; Ta 0.05 0.09 8.38; Ni -4.58 -2.04 -7.02; Al -3.15 -4.07 -7.01; Ta 0.35 -2.75 8.38; Ta -2.81 0.09 8.38; Ta 2.91 0.09 8.38; Ta -1.23 2.72 8.45; Ta 1.64 2.72 8.45; Ta 5.44 4.06 6.05; Ni 1.15 -0.03 -9.03; Ta -2.51 -2.75 8.38; Ni -1.71 -0.02 -9.03; Al -0.28 2.00 -9.03; Al -0.28 -2.05 -9.04; Ta 3.22 -2.75 8.38; Al 2.58 2.00 -9.03; Al 2.58 -2.05 -9.04; Al -3.15 2.00 -9.03; Al -3.14 -2.05 -9.04; Ta 4.50 2.72 8.45; Ni 1.15 -4.07 -9.03; Ni -1.71 -4.07 -9.04; Al -6.01 -4.07 -7.01; Ni -4.57 -0.03 -9.03; Ni 0.21 -1.32 10.68; Al -1.27 0.74 10.74; Al 1.60 0.74 10.74; Ni -4.58 -4.07 -9.03; Ni 0.21 2.73 10.71; Al -0.28 -0.02 -11.05; Ni -2.66 -1.32 10.68; Ni 3.07 -1.32 10.68; Ni 1.15 2.01 -11.05; Ni 1.15 -2.04 -11.06; Al -1.19 -3.38 10.74; Al 2.58 -0.02 -11.05; Ni -1.71 2.01 -11.05; Ni -1.71 -2.04 -11.06; Al 1.68 -3.38 10.74; Ni 3.07 2.73 10.71; Al -3.14 -0.02 -11.05; Al 4.46 0.74 10.74; Al -0.27 -4.07 -11.05; Ni 4.02 2.00 -11.05; Al -4.05 -3.38 10.74; Ni -4.57 -2.05 -11.06; Al -3.14 -4.07 -11.05; Ni 5.93 2.73 10.71; Ni 0.19 0.68 12.74; Al -1.23 -1.32 12.72; Al 1.64 -1.32 12.72; Ni -2.67 0.68 12.74; Al -1.23 2.73 12.74; Ni 3.06 0.68 12.74; Al 1.63 2.73 12.74; Ni 0.21 -3.32 12.74; Al -6.00 -4.07 -11.05; Ni -2.65 -3.32 12.74; Ni 3.08 -3.32 12.74; Al 4.50 -1.32 12.72; Al 4.50 2.73 12.74"}, "run_times": ["relaxations with the learned potential PET-MAD, which propose the guest's sites, 2 runs (128 to 132 atoms): 58 to 151 s each on 16 vCPUs (AMD EPYC).", "r²SCAN relaxation, 7 runs (128 to 132 atoms): 86 to 2,670 s each on 8 vCPUs (AMD EPYC, Intel Xeon).", "r²SCAN single point, with a search for lower electronic states, in the DFT code, 2 runs (128 atoms): 30 to 37 s each on one H200.", "PBEsol stresses of the perfect crystal, for its lattice, in the DFT code (2 atoms): 5 s on 16 vCPUs (AMD EPYC).", "PBEsol single point, with a search for lower electronic states, in the DFT code, 2 runs (128 to 132 atoms): 17 to 21 s each on one H200.", "PBEsol single point, with a search for lower electronic states, in the DFT code (128 atoms): 56 s on 16 vCPUs (AMD EPYC).", "RPBE stresses of the perfect crystal, for its lattice, in the DFT code (2 atoms): 7 s on 16 vCPUs (AMD EPYC).", "RPBE single point, with a search for lower electronic states, in the DFT code, 2 runs (128 to 132 atoms): 18 to 22 s each on one H200.", "RPBE single point, with a search for lower electronic states, in the DFT code (128 atoms): 88 s on 16 vCPUs (AMD EPYC).", "r²SCAN single point, with a search for lower electronic states, in the DFT code, 4 runs (132 atoms): 893 to 2,038 s each on 16 vCPUs (AMD EPYC, Intel Xeon).", "PBEsol single point, with a search for lower electronic states, in the DFT code (132 atoms): 23 s on one H100.", "RPBE single point, with a search for lower electronic states, in the DFT code (132 atoms): 33 s on one H100."]}